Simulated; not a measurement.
{"material": "Pmmn Cu₃Sn(100) on Pnma PtSi(011)", "family": "joints between two conductors", "design": {"substrate": "PtSi", "film": "Cu3Sn", "fit": 1}, "method": "One abrupt interface between two stoichiometric slabs in vacuum, at 0 K, with the film strained to the substrate. Indices are on the axes of each space group's standard setting. Each crystal was relaxed beforehand in r²SCAN+rVV10 in VASP. The learned potential PET-MAD ranked its faces and endings, and with D3 chose the arrangement, and but for magnetic metals and some other magnets set the film's thinning and inner displacements and each slab's far face, which DFT holds as they are. r²SCAN+rVV10 in our DFT code (PAW, 480 eV, dipole correction) relaxed up to 6 Å on each side of the interface, and the same atoms of each slab alone, for up to three pairs of endings. The values are those of the pair with the highest work of separation less the cost of its two cuts, which is the potential's less what the bare slabs gain in DFT.", "check_against_measurements": {"summary": "The works were compared with published values for 30 pairs. The 6 pairs of solid elements, whose values rest on estimated surface energies, were 0.27 J/m² off (root mean square), but the 24 of a metal on a carbide, nitride or boride, mostly measured as liquid drops and then raised by 28% (the median by which the solid metals' calculated surface energies exceed their liquids' measured surface tensions), were 1.3 J/m² too high on average, and their differences hardly beat predicting none (1.15 against 1.26 J/m²). The work functions of 41 faces, nearly all of elements, were 0.31 eV off, and 0.11 eV too low on average. Works between other compounds, and the distance, are unchecked. About a fifth of the library was added after this comparison: most of its magnets, ordered alloys and semimetals, every crystal of over 24 atoms, and those with Pr, Nd or a noble gas.", "properties": {"work of separation": {"bar": "missed, with an error in a change of 1.18 J/m², against a bar of 0.45 and 1.44 for predicting no change", "least_change_taken_as_resolved": "1.45 J/m²"}, "contact potential": {"bar": "missed, with an error in a change of 0.41 eV, against a bar of 0.30 and 0.82 for predicting no change", "least_change_taken_as_resolved": "0.45 eV"}}}, "warnings": ["Nothing tests how far the two crystals would react in time, or whether this interface could be grown. Other faces, endings or oxygen contents can give very different values."], "substrate": {"formula": "PtSi", "space_group": "Pnma", "lattice_lengths_A": [5.611, 3.606, 5.932], "face": "(011)", "cells_in_the_ending": 1, "outer_planes_before_relaxing": "Si₂, Pt₂ at 0.9 Å, Pt₂ at 1.2 Å, Si₂ at 2.1 Å", "on_the_relaxed_bare_face": "each element's outermost atom lies at a depth of 0.0 Å for Si and 1.0 Å for Pt", "bare_work_function_eV": 5.02}, "film": {"formula": "Cu3Sn", "space_group": "Pmmn", "lattice_lengths_A": [4.282, 5.459, 4.757], "face": "(100)", "cells_in_the_ending": 1, "outer_planes_before_relaxing": "Cu₃Sn, Cu₃Sn at 2.1 Å", "on_the_relaxed_bare_face": "each element's outermost atom lies at a depth of 0.0 Å for Sn and 0.3 Å for Cu", "note": "The lattice lengths are the unstrained crystal's, and the bare levels the strained film's.", "bare_work_function_eV": 4.74}, "fit": "3 cells of Cu₃Sn(100) on 2 of PtSi(011), with [010] along [100], in 77.9 Å² and 136 atoms; the film is strained by +2.8% and −2.7% in the plane and +0.4% along its normal", "values": {"work_of_separation_J_per_m2": 2.11, "shortest_distance_across_A": 2.26, "contact_potential_eV": -0.28}, "standard_errors": {}, "definitions": {"work_of_separation_J_per_m2": "The energy to part the interface into two relaxed slabs, with the film still strained.", "shortest_distance_across_A": "The shortest distance between an atom of the substrate and one of the film.", "contact_potential_eV": "The film's work function less the substrate's, on the bare faces that join."}, "search": ["the learned potential PET-MAD, with D3's dispersion, relaxed 32 placings, and has a work of separation of 2.44 J/m² for this one", "PtSi ends, before relaxing and in one cell of its face, in Si₂, Pt₂ at 0.9 Å, Pt₂ at 1.2 Å, Si₂ at 2.1 Å", "Cu₃Sn ends, before relaxing and in one cell of its face, in Cu₃Sn, Cu₃Sn at 2.1 Å"], "other_endings": [], "bonding": "shortest distance across 2.26 Å (Cu–Si, the film's atom first); contacts within 1.17 times their covalent radii and 0.7 Å of both atoms' shortest: Cu–Si 14.1 per nm² at 2.26–2.79 Å, Cu–Pt 7.7 per nm² at 2.74–2.97 Å, Sn–Pt 6.4 per nm² at 2.93–3.09 Å", "structure": {"cell_A": [[5.611, 0.0, 0.0], [0.0, 13.884, 0.0], [0.0, 0.0, 38.4]], "symbols": "Si Si Pt Pt Pt Pt Si Si Si Si Pt Pt Pt Pt Si Si Si Si Pt Pt Pt Pt Si Si Si Si Pt Pt Pt Pt Si Si Si Si Pt Pt Pt Pt Si Si Si Si Pt Pt Pt Pt Si Si Si Si Pt Pt Pt Pt Si Si Si Si Pt Pt Pt Pt Si Si Cu Cu Cu Sn Cu Cu Cu Sn Cu Cu Cu Sn Cu Cu Cu Sn Cu Cu Cu Sn Cu Cu Cu Sn Cu Cu Cu Sn Cu Cu Cu Sn Cu Cu Cu Sn Cu Cu Cu Sn Cu Cu Cu Sn Cu Cu Cu Sn Cu Cu Cu Sn Cu Cu Cu Sn Cu Cu Cu Sn Cu Cu Cu Sn Cu Cu Cu Sn Cu Cu Cu Sn", "substrate_atoms": 64, "positions_from_the_learned_potential_A": [[4.64, 3.05, 7.33], [3.78, 6.52, 7.34], [2.8, 1.65, 8.14], [5.61, 5.12, 8.15], [2.85, 4.51, 8.38], [5.57, 1.03, 8.38], [1.01, 3.09, 9.11], [1.79, 6.56, 9.11], [4.58, 4.79, 10.26], [3.84, 1.32, 10.26], [2.81, 3.37, 11.13], [5.61, 6.84, 11.13], [2.78, 6.26, 11.39], [0.02, 2.78, 11.4], [0.99, 4.84, 12.27], [1.81, 1.37, 12.27], [4.62, 6.59, 13.34], [3.82, 3.11, 13.31], [2.82, 5.18, 14.14], [5.61, 1.7, 14.16], [2.81, 1.1, 14.41], [0.0, 4.6, 14.46], [1.02, 6.64, 15.38], [1.79, 3.18, 15.22], [4.69, 1.42, 16.4], [3.85, 4.91, 16.39], [2.83, 0.02, 17.16], [0.07, 3.53, 17.18], [2.88, 2.81, 17.28], [0.0, 6.33, 17.61], [1.05, 1.6, 18.25], [1.93, 4.83, 18.21], [4.64, 9.99, 7.33], [3.78, 13.47, 7.34], [2.8, 8.59, 8.14], [5.61, 12.06, 8.15], [2.85, 11.45, 8.38], [5.57, 7.98, 8.38], [1.01, 10.03, 9.11], [1.79, 13.5, 9.11], [4.58, 11.73, 10.26], [3.84, 8.26, 10.26], [2.81, 10.31, 11.13], [5.61, 13.78, 11.13], [2.78, 13.2, 11.39], [0.02, 9.73, 11.4], [0.99, 11.78, 12.27], [1.81, 8.31, 12.27], [4.61, 13.5, 13.33], [3.82, 10.04, 13.34], [2.83, 12.1, 14.19], [5.6, 8.64, 14.24], [2.79, 8.04, 14.43], [0.02, 11.53, 14.48], [1.03, 13.58, 15.33], [1.8, 10.1, 15.33], [4.65, 8.37, 16.5], [3.84, 11.83, 16.46], [2.79, 6.95, 17.18], [0.04, 10.48, 17.3], [2.83, 9.78, 17.48], [0.04, 13.34, 17.53], [1.04, 8.39, 18.32], [1.85, 11.93, 18.32], [4.23, 3.58, 30.69], [0.08, 1.41, 30.73], [2.77, 1.41, 30.73], [1.42, 3.71, 31.07], [1.43, 0.72, 28.65], [0.11, 2.98, 28.67], [2.75, 2.98, 28.67], [4.23, 0.7, 28.66], [4.23, 3.61, 26.55], [0.04, 1.47, 26.53], [2.81, 1.47, 26.53], [1.43, 3.76, 26.49], [1.41, 0.87, 24.41], [5.6, 2.97, 24.38], [2.85, 2.98, 24.36], [4.21, 0.66, 24.41], [4.2, 3.65, 22.17], [5.49, 1.47, 22.27], [2.85, 1.48, 22.25], [1.38, 3.7, 22.21], [1.32, 0.75, 20.35], [5.47, 2.88, 19.99], [2.76, 2.98, 20.0], [4.09, 0.55, 19.9], [4.23, 8.21, 30.69], [0.08, 6.03, 30.73], [2.77, 6.04, 30.73], [1.42, 8.34, 31.07], [1.43, 5.35, 28.65], [0.11, 7.61, 28.67], [2.75, 7.61, 28.67], [4.23, 5.33, 28.66], [4.23, 8.24, 26.55], [0.04, 6.09, 26.53], [2.81, 6.09, 26.53], [1.43, 8.39, 26.49], [1.44, 5.42, 24.37], [0.01, 7.57, 24.41], [2.87, 7.56, 24.4], [4.24, 5.28, 24.4], [4.24, 8.3, 22.22], [0.03, 6.09, 22.3], [2.91, 6.12, 22.27], [1.47, 8.37, 22.29], [1.49, 5.53, 20.32], [0.01, 7.62, 20.24], [2.81, 7.72, 19.97], [4.27, 5.35, 20.02], [4.23, 12.84, 30.69], [0.08, 10.66, 30.73], [2.77, 10.66, 30.73], [1.42, 12.96, 31.07], [1.43, 9.98, 28.65], [0.11, 12.24, 28.67], [2.75, 12.24, 28.67], [4.23, 9.95, 28.66], [4.23, 12.86, 26.55], [0.04, 10.72, 26.53], [2.81, 10.72, 26.53], [1.43, 13.01, 26.49], [1.42, 10.07, 24.41], [5.58, 12.19, 24.42], [2.88, 12.19, 24.42], [4.25, 9.89, 24.4], [4.26, 12.89, 22.26], [0.05, 10.71, 22.22], [2.85, 10.67, 22.32], [1.4, 13.03, 22.4], [1.5, 10.02, 20.1], [0.13, 12.25, 20.09], [2.8, 12.19, 20.38], [4.31, 9.98, 19.99]], "relaxed_positions_A": [[4.64, 3.05, 7.33], [3.78, 6.52, 7.34], [2.8, 1.65, 8.14], [5.61, 5.12, 8.15], [2.85, 4.51, 8.38], [5.57, 1.03, 8.38], [1.01, 3.09, 9.11], [1.79, 6.56, 9.11], [4.58, 4.79, 10.26], [3.84, 1.32, 10.26], [2.81, 3.37, 11.13], [5.61, 6.84, 11.13], [2.78, 6.26, 11.39], [0.02, 2.78, 11.4], [0.99, 4.84, 12.27], [1.81, 1.37, 12.27], [4.61, 6.62, 13.33], [3.82, 3.13, 13.32], [2.81, 5.2, 14.16], [5.59, 1.71, 14.16], [2.8, 1.12, 14.43], [-0.01, 4.62, 14.46], [1.03, 6.66, 15.39], [1.76, 3.19, 15.24], [4.68, 1.44, 16.41], [3.84, 4.95, 16.41], [2.81, 0.06, 17.19], [0.06, 3.53, 17.17], [2.87, 2.87, 17.3], [-0.01, 6.35, 17.59], [1.05, 1.63, 18.3], [1.87, 4.87, 18.24], [4.64, 9.99, 7.33], [3.78, 13.47, 7.34], [2.8, 8.59, 8.14], [5.61, 12.06, 8.15], [2.85, 11.45, 8.38], [5.57, 7.98, 8.38], [1.01, 10.03, 9.11], [1.79, 13.5, 9.11], [4.58, 11.73, 10.26], [3.84, 8.26, 10.26], [2.81, 10.31, 11.13], [5.61, 13.78, 11.13], [2.78, 13.2, 11.39], [0.02, 9.73, 11.4], [0.99, 11.78, 12.27], [1.81, 8.31, 12.27], [4.6, 13.52, 13.33], [3.82, 10.06, 13.34], [2.84, 12.11, 14.21], [5.59, 8.65, 14.26], [2.79, 8.07, 14.43], [0.03, 11.54, 14.48], [1.04, 13.58, 15.35], [1.78, 10.12, 15.36], [4.63, 8.41, 16.52], [3.84, 11.87, 16.47], [2.78, 6.99, 17.22], [0.04, 10.51, 17.33], [2.82, 9.84, 17.52], [0.02, 13.37, 17.55], [1.03, 8.41, 18.35], [1.84, 11.97, 18.37], [4.24, 3.59, 30.78], [0.08, 1.42, 30.82], [2.77, 1.42, 30.82], [1.43, 3.72, 31.16], [1.43, 0.73, 28.74], [0.11, 3.0, 28.76], [2.75, 3.0, 28.76], [4.23, 0.71, 28.75], [4.24, 3.62, 26.64], [0.04, 1.48, 26.62], [2.81, 1.48, 26.62], [1.43, 3.77, 26.58], [1.43, 0.87, 24.48], [5.6, 2.97, 24.45], [2.85, 2.98, 24.44], [4.21, 0.66, 24.49], [4.21, 3.68, 22.22], [5.5, 1.48, 22.34], [2.88, 1.49, 22.29], [1.39, 3.72, 22.28], [1.32, 0.78, 20.41], [5.48, 2.89, 20.05], [2.77, 2.97, 20.04], [4.13, 0.55, 19.94], [4.24, 8.22, 30.78], [0.08, 6.05, 30.82], [2.77, 6.05, 30.82], [1.43, 8.35, 31.16], [1.43, 5.36, 28.74], [0.11, 7.62, 28.76], [2.75, 7.62, 28.76], [4.23, 5.34, 28.75], [4.24, 8.25, 26.64], [0.04, 6.11, 26.62], [2.81, 6.11, 26.62], [1.43, 8.4, 26.58], [1.44, 5.43, 24.45], [0.01, 7.56, 24.48], [2.87, 7.56, 24.47], [4.24, 5.27, 24.47], [4.24, 8.3, 22.28], [0.04, 6.12, 22.36], [2.91, 6.13, 22.33], [1.46, 8.39, 22.36], [1.51, 5.51, 20.37], [0.04, 7.63, 20.27], [2.82, 7.73, 20.05], [4.29, 5.37, 20.08], [4.24, 12.85, 30.78], [0.08, 10.68, 30.82], [2.77, 10.68, 30.82], [1.43, 12.98, 31.16], [1.43, 9.99, 28.74], [0.11, 12.25, 28.76], [2.75, 12.25, 28.76], [4.23, 9.97, 28.75], [4.24, 12.88, 26.64], [0.04, 10.73, 26.62], [2.81, 10.73, 26.62], [1.43, 13.03, 26.58], [1.43, 10.09, 24.49], [5.57, 12.19, 24.48], [2.89, 12.19, 24.49], [4.25, 9.89, 24.48], [4.25, 12.91, 22.32], [0.04, 10.73, 22.28], [2.85, 10.7, 22.37], [1.39, 13.04, 22.45], [1.49, 10.04, 20.13], [0.1, 12.25, 20.12], [2.8, 12.22, 20.42], [4.31, 9.97, 20.04]], "largest_force_eV_per_A": 0.021}, "run_times": ["structure search with the learned potential PET-MAD and D3 (136 atoms): 228 s on 16 vCPUs (AMD EPYC).", "r²SCAN+rVV10 relaxation of a slab in our DFT code, 3 runs (64 to 136 atoms): 67 to 1,192 s each on 16 vCPUs (AMD EPYC, Intel Xeon).", "r²SCAN+rVV10 single point of a slab in our DFT code, 3 runs (64 to 136 atoms): 32 to 264 s each on 16 vCPUs (AMD EPYC, Intel Xeon)."]}